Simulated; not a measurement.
{"formula": "Ba6RhAu", "space_group": "C2/m", "property": "orbital make-up of the electronic states", "method": {"name": "r²SCAN+rVV10, with Löwdin's projections of the states", "program": "our DFT code", "known_error": "In our tests on 61 crystals, our DFT code and VASP agreed within 0.05 eV on a centre and 1 point on a share nine times in ten, but another choice of orbitals often changes a share by 10 to 60% of itself, and typically moves a centre by 0.1 eV, or by 0.3 for an early metal's d and 0.7 for a metal's p."}, "notes": ["Our DFT code projects the states on free atoms' orbitals, made orthogonal by Löwdin's method, and our own script averages over energy, so counts and shares are approximate.", "A shell's centre is the mean energy of the middle 80% of its filled states, over all its element's atoms, and its marks are the means around their 10% and 90% points. Its count includes its share of the bonds, so a formally empty shell has one too.", "Energies are from the Fermi level, and states are counted down to −12 eV, or −17 for Ba 5p. A shell may have gaps between its marks, so its centre is a mean and needn't be a level. Weight in a distant band can pull a mark far out, and the centre too.", "Densities of states are of both spins, and are converged to about 5%, except beside narrow peaks and in dips. Those at the Fermi level are averaged over about 0.1 eV, so beside a steep edge they take in its tail.", "The rest of the states lies in shells that aren't named, such as most elements' outer s, or in no orbital, as between the atoms. Most metals' empty p shells aren't projected on, so their neighbours' counts and shares take in part of that weight.", "The empty d shell of Ba is projected on for the shares, and not for the counts.", "The d shell of Ba is wide enough to take in part of the neighbours' states, so its weight at the Fermi level can be too high.", "These states are calculated without spin–orbit coupling, which would split Au 5d and Ba 5p."], "values": {"filled_shells": {"Ba 5p": {"electrons_per_atom": 6.0, "centre_eV": -14.34, "lower_mark_eV": -14.5, "upper_mark_eV": -14.2}, "Rh 4d": {"electrons_per_atom": 9.1, "centre_eV": -1.98, "lower_mark_eV": -2.1, "upper_mark_eV": -1.8}, "Au 5d": {"electrons_per_atom": 9.8, "centre_eV": -4.87, "lower_mark_eV": -4.9, "upper_mark_eV": -4.8}}, "states_at_the_fermi_level_per_eV_per_atom": 0.71, "mean_states_per_eV_per_atom_in_ranges_from_the_fermi_level": {"−1.5 to 0 eV": 0.67, "−0.3 to 0 eV": 0.76, "0 to 0.3 eV": 0.82, "0 to 1.5 eV": 1.45}, "shares_at_the_fermi_level_percent": {"Ba 5d": 75, "Rh 4d": 2, "the rest": 23}, "states_at_the_fermi_level_per_eV_per_atom_of_its_element": {"Ba 5d": 0.71, "Rh 4d": 0.089, "Au 5d": 0.012}}, "structure": {"cell": {"a": 7.833, "b": 13.593, "c": 7.807, "beta": 107.62}, "sites": [["Ba", "4i", 0.2477, 0, 0.7659], ["Ba", "8j", 0.2305, 0.1569, 0.2427], ["Rh", "2a", 0, 0, 0], ["Au", "2d", 0, 0.5, 0.5]], "relaxed_in": "r²SCAN+rVV10", "starting_structure": "a calculated one from the Open Quantum Materials Database"}, "ground_state": {"method": "r²SCAN+rVV10", "program": "our DFT code", "energy_above_hull_meV_per_atom": 4, "magnetic_order": "none"}, "notes_on_the_results": {"notes": ["Within 1.5 eV of the Fermi level the density of states, per eV and atom and averaged over about 0.1 eV, is highest (2.01) at +1.20 eV. Within 1.5 eV of the Fermi level it is lowest (0.085) at −1.45 eV."]}, "run_times": {"this_property": ["Our DFT code, r²SCAN+rVV10 single point with density of states, 2 runs (8 atoms, 180 k-points, 900-point k-mesh for the density of states): 49 to 56 s each on 16 vCPUs.", "Of these, the runs added for the analysis of the shells (methods run: r²SCAN+rVV10) used 13 vCPU-minutes.", "Of these, the runs added for the analysis of the Fermi level (methods run: r²SCAN+rVV10) used 15 vCPU-minutes.", "A calculation may also rest on runs that weren't added for it."]}}